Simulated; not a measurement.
{"formula": "PtSi64", "space_group": "P-43m", "property": "effective masses", "method": {"name": "r²SCAN without spin–orbit coupling or phonons, as the bare bands' conductivity masses, averaged over each edge's carriers at 300 K", "program": "The DFT code and BoltzTraP2 26.3.1"}, "notes": ["The distance to the next band is the least at one k-point, among the states within 0.1 eV of the edge.", "Spin–orbit coupling on its heavy atoms can change the masses markedly.", "The calculated cell is nearly 32 copies of a smaller one. That folds the bands, so the next band can be the same one, brought from another wavevector.", "The remaining notes are on the crystal's structure and ground state.", "In an intermetallic compound, boride, carbide or silicide of a transition metal, the gap in r²SCAN can be too wide as well as too narrow."], "caution": "Some of these results are doubtful; see the notes after them.", "structure": {"cell": {"a": 10.911}, "sites": [["Pt", "1a", 0, 0, 0], ["Si", "4e", 0.1305, 0.1305, 0.1305], ["Si", "4e", 0.2537, 0.2537, 0.2537], ["Si", "4e", 0.625, 0.625, 0.625], ["Si", "4e", 0.7499, 0.7499, 0.7499], ["Si", "6f", 0.2517, 0, 0], ["Si", "6g", 0.2501, 0.5, 0.5], ["Si", "12h", 0.2498, 0.5, 0], ["Si", "12i", 0.1254, 0.1254, 0.625], ["Si", "12i", 0.3758, 0.3758, 0.1245]], "relaxed_in": "r²SCAN", "starting_structure": "a calculated one from the Open Quantum Materials Database"}, "values": {"electron_mass_mₑ": 0.31, "electron_density_of_states_mass_mₑ": 0.28, "effective_density_of_conduction_states_at_300_K_per_cm3": 3.7e+18, "distance_to_the_next_conduction_band_eV": 0.4, "hole_mass_mₑ": 0.43, "hole_density_of_states_mass_mₑ": 0.93, "effective_density_of_valence_states_at_300_K_per_cm3": 2.3e+19, "distance_to_the_next_valence_band_eV": 0.02}, "ground_state": {"method": "r²SCAN", "program": "dft", "energy_above_hull_meV_per_atom": 43, "magnetic_order": "none"}, "notes_on_the_results": {"notes": ["The gap of these bands, 0.32 eV, is well under HSE06's with spin–orbit coupling, 0.70, so their edges may be other states than the real ones, or have other shapes.", "The remaining notes are on the crystal's structure and ground state.", "The ground state's band edges weren't searched for again with spin–orbit coupling, so its gap with that may be too wide."], "on_the_method": {"known_error": "These bands' gap is far from HSE06's, which our tests don't cover, and a light band's mass can then be off by a factor of two or more."}}, "run_times": {"this_property": ["r²SCAN single point with band energies, 6 runs (65 atoms, 3×3×3 k-mesh): from 22 s (bands at 8 k-points) to 4.7 min (bands at 320 k-points) on 16 vCPUs (AMD EPYC), summing to 16 min.", "BoltzTraP2, band interpolation and Boltzmann transport (65 atoms, 8 bands, 311 irreducible k-points): 4 s on 4 vCPUs (AMD EPYC).", "Together these used 4.3 vCPU-hours."]}}